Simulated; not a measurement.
{"formula": "MnS2", "space_group": "Pa-3", "property": "the elastic constants, and the bulk, shear and Young's moduli", "method": {"name": "small strains, starting from the crystal as relaxed in optB86b-vdW", "program": "VASP 6.6.1", "run_in": "optB86b-vdW", "as_run": ["VASP strained the relaxed crystal, in optB86b-vdW."], "in_general": "The cell is strained slightly along each independent direction, its atoms are relaxed, and the elastic constants are read from the stresses, in the ground state's own method and magnetic order. The moduli are Hill's means for a dense polycrystal at 0 K. They say how a perfect crystal gives at first, and nothing of when it yields or breaks. Our DFT code, VASP or ABINIT gives the forces and stresses, and our own scripts fit the constants to them. Outside our DFT code they also relax the atoms, and they correct VASP's stress for its cutoff.", "caveats": ["The ground state's runs didn't search the filling of the open d or f shell, so a state of lower energy, perhaps with a gap, may have been missed."]}, "notes": ["VASP strained the relaxed crystal, in optB86b-vdW."], "structure": {"cell": {"a": 5.499}, "sites": [["Mn", "4a", 0, 0, 0], ["S", "8c", 0.3802, 0.3802, 0.3802]], "relaxed_in": "optB86b-vdW", "starting_structure": "a measured one from the Crystallography Open Database"}, "values": {"bulk_modulus_in_GPa": 148, "shear_modulus_in_GPa": 106, "Young's_modulus_in_GPa": 256}, "notes_on_the_results": {"notes": ["Elastic constants in GPa (atoms relaxed under strains of about 2%): C₁₁ = 360, C₁₂ = 41.5, C₄₄ = 79.9.", "A polycrystal, by Hill's mean: bulk modulus 148 GPa, shear modulus 106 GPa, Young's modulus 256 GPa, Poisson's ratio 0.21."]}, "run_times": {"this_calculation": ["The learned potential PET-OMat, finite-difference Hessian to precondition DFT's relaxation, 3 runs (12 atoms): 8 to 9 s each on 4 vCPUs (Intel Xeon), summing to 26 s.", "VASP, optB86b-vdW relaxation in a fixed cell for the elastic constants, 3 runs (12 atoms, 11×11×11 k-mesh, spin-polarised): from 8.7 min (2 steps) to 78 min (3 steps) on 16 vCPUs (AMD EPYC), summing to 2.6 h.", "Together these used 42 vCPU-hours."]}}